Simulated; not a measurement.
{"formula": "CsTl2In3Br6", "space_group": "C2/m", "property": "spin–orbit splittings at the band edges", "method": {"name": "r²SCAN with spin–orbit coupling", "program": "dft", "known_error": "In our tests on 11 semiconductors with no atom heavier than tellurium, r²SCAN's split-off energies were typically 5% under the measured ones (in Carrier and Wei, arXiv:cond-mat/0403409), while its gaps are usually too narrow, and its spin splittings have had only one test against measurement (Sakano et al., arXiv:1205.3005)."}, "notes": ["The bands, and so the gap, were made self-consistent with spin–orbit coupling, with no atom moved.", "The crystal has an inversion, which with time reversal keeps every level twofold, so no band's spins are split.", "Coordinates of k are in the reciprocal axes of the conventional cell.", "The remaining notes are on the crystal's structure and ground state.", "Without spin–orbit coupling, the gap in r²SCAN+rVV10 of a halide of Tl or Pb is typically about 10% too narrow.", "With spin–orbit coupling a gap in r²SCAN+rVV10 is usually too narrow, so it needn't be nearer the real one than the gap without."], "caution": "The crystal's structure or ground state is in some doubt; see the notes after the results.", "structure": {"cell": {"a": 16.89, "b": 5.619, "c": 8.257, "beta": 91.37}, "sites": [["Cs", "2a", 0, 0, 0], ["Tl", "4i", 0.3361, 0, 0.5382], ["In", "2c", 0, 0, 0.5], ["In", "4i", 0.3217, 0, 0.0671], ["Br", "4i", 0.1694, 0, 0.744], ["Br", "4i", 0.171, 0, 0.2604], ["Br", "4i", 0.507, 0, 0.7329]], "relaxed_in": "r²SCAN+rVV10", "starting_structure": "a calculated one from the Alexandria database"}, "values": {"r²SCAN_gap_without_the_coupling_eV": 2.24, "r²SCAN_gap_with_the_coupling_eV": 2.03, "valence_top_at": "Γ", "conduction_bottom_at": "zone-boundary point k = (1, 0, 0)", "valence_spin_splitting_meV": 0, "valence_spin_splitting_coefficient_α_eV_Å": 0, "conduction_spin_splitting_meV": 0, "conduction_spin_splitting_coefficient_α_eV_Å": 0}, "ground_state": {"method": "r²SCAN+rVV10", "program": "dft", "energy_above_hull_meV_per_atom": 38, "magnetic_order": "none"}, "notes_on_the_results": {"notes": ["Without the coupling, neither edge is a threefold level that lies clear of the other bands, so no split-off energy is given.", "The remaining notes are on the crystal's structure and ground state.", "The crystal's relaxation moved far from the starting structure."]}, "run_times": {"this_property": ["r²SCAN single point, 2 runs (12 atoms): 17 s (24 k-points) and 17 s (120 k-points) on 4 vCPUs (Intel Xeon).", "r²SCAN single point with band energies (12 atoms, 24 k-points, bands at 62 k-points): 13 s on 16 vCPUs (Intel Xeon).", "r²SCAN single point with band energies (12 atoms, 24 k-points, bands at 12 k-points): 12 s on 4 vCPUs (Intel Xeon).", "r²SCAN+SOC single point with band energies (12 atoms, 24 k-points, with a search for the band edges over many further k-points): 17 s on 16 vCPUs (Intel Xeon).", "Together these used 11 vCPU-minutes."]}}